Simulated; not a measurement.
{"formula": "Ba3PdCu", "space_group": "P2_1/m", "property": "plasma frequency and Fermi velocity", "method": {"name": "r²SCAN", "program": "The DFT code and BoltzTraP2 26.3.1", "known_error": "In our tests on 28 metals, its plasma frequencies missed the measured ones by 13% in the median and were mostly too high, most of all in the magnets Fe and FeSn, at 1.7 and 2.6 times the measured."}, "notes": ["BoltzTraP2 interpolated the bands from 1197 irreducible k-points. The sums over the Fermi surface are at 300 K, without spin–orbit coupling. The plasma frequency is Drude's, unscreened. All electrons are taken to have one mean free path λ, which isn't calculated. Correlations that make electrons heavier are left out."], "structure": {"cell": {"a": 8.709, "b": 4.485, "c": 9.741, "beta": 106.67}, "sites": [["Ba", "2e", 0.1162, 0.25, 0.2531], ["Ba", "2e", 0.3041, 0.25, 0.9438], ["Ba", "2e", 0.6385, 0.25, 0.3916], ["Pd", "2e", 0.6051, 0.25, 0.7942], ["Cu", "2e", 0.0348, 0.25, 0.5544]], "relaxed_in": "r²SCAN", "starting_structure": "a calculated one from the Alexandria database"}, "values": {"plasma_frequency_eV": 2.01, "rms_fermi_velocity_1e5_m_per_s": 3.05, "resistivity_times_mean_free_path_1e-16_ohm_m2": 39.1, "lowest_plasma_frequency_eV": 1.75, "highest_plasma_frequency_eV": 2.16, "resistivity_times_mean_free_path_along_best_axis_1e-16_ohm_m2": 32.9, "resistivity_times_mean_free_path_along_worst_axis_1e-16_ohm_m2": 48.2}, "ground_state": {"method": "r²SCAN", "program": "dft", "energy_above_hull_meV_per_atom": 61, "magnetic_order": "none"}, "notes_on_the_results": {"notes": ["The plasma frequency is 2.16 eV at 7° from c, 2.08 along b and 1.75 at 7° from the normal to the bc plane, with a root mean square of 2.01. On their own k-mesh, these sums have 0.60 states per eV and atom at the Fermi level.", "The resistivity times λ is 32.9 × 10⁻¹⁶ Ω m² at 2° from c, 39.1 along b and 48.2 at 2° from the normal to the bc plane, with a harmonic mean of 39.1."]}, "run_times": {"this_property": ["r²SCAN single point with band energies, 7 runs (10 atoms, 140 k-points): from 11 s (bands at 64 k-points) to 61 s (bands at 1,197 k-points) on 16 vCPUs (AMD EPYC), summing to 3.4 min.", "BoltzTraP2, band interpolation and Boltzmann transport, 4 runs (10 atoms, 6 bands): from 2 s (64 irreducible k-points) to 7 s (1,197 irreducible k-points) on 4 vCPUs (AMD EPYC), summing to 14 s.", "Together these used 55 vCPU-minutes."]}}